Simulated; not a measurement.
{"formula": "AgAu6Zn2", "space_group": "P-62m", "property": "relaxed structure and formation energy", "method": {"name": "r²SCAN", "program": "dft", "known_error": "On alloys and other crystals with few anions or none in our tests, it missed measured formation enthalpies by 0.05 eV per atom and volumes by 1.5% on average. Its competing phases and elements may have used any of our builds. Put on one zero, their energies agreed within 0.13 meV per atom in nine of ten, but about one magnetic run in fifty ended in another state."}, "notes": ["A learned potential took the relaxation's first steps, and DFT finished it. No distortion of lower symmetry was looked for, except any that an order of spins or orbitals brings, so the crystal may be unstable against one.", "The values with spin–orbit coupling rest on a further run, with no atom moved. All the others leave it out.", "The hull is built from a list of measured and predicted phases of these elements, in the same method. Most of those were relaxed by a learned potential and then loosely by DFT, which in a few left the potential's cell as it was.", "In our tests the cohesive energies of 22 transition metals missed by 0.4 eV per atom on average, and a compound carries its elements' errors in proportion.", "The states at the Fermi level are averaged over about 0.1 eV.", "A label such as Au1 counts that element's sites, in the structure's order.", "The formation energy is relative to fcc Ag, fcc Au and hcp Zn.", "Our list of phases has no other structure of this formula, so none was compared."], "values": {"formation_energy_eV_per_atom": -0.102, "energy_above_hull_meV_per_atom": 42, "cohesive_energy_eV_per_atom": 3.03, "band_gap_eV": 0.0, "states_at_fermi_level_per_eV_per_atom": 0.25, "unenhanced_sommerfeld_coefficient_mJ_per_K2_per_mol_of_atoms": 0.59, "density_g_per_cm3": 15.65, "volume_Å3_per_atom": 16.75, "magnetic_order": "none", "formation_energy_with_spin_orbit_eV_per_atom": -0.106, "band_gap_with_spin_orbit_eV": 0.0, "states_at_fermi_level_with_spin_orbit_per_eV_per_atom": 0.26, "dimensions_of_bonding": 3, "is_polar": false, "nearest_neighbours_Å": {"Au–Zn": 2.65, "Ag–Au": 2.83}, "neighbours": {"Ag": "9 Au at 2.83 Å and 2 Ag at 2.92 Å", "Au1": "1 Ag at 2.83 Å, 4 Zn at 2.86 Å and 8 Au (2 at 2.87, 2 at 2.92 and 4 at 3.02 Å)", "Au2": "2 Zn at 2.65 Å, 2 Ag at 2.83 Å and 8 Au (2 at 2.87, 2 at 2.92 and 4 at 3.02 Å) [anticuboctahedron]", "Zn": "9 Au (3 at 2.65 and 6 at 2.86 Å) and 2 Zn at 2.92 Å"}, "lowest_mixture_of_other_formulas": [{"formula": "Au3Zn", "space_group": "Cmce", "share_of_atoms": 0.667, "formation_energy_eV_per_atom": -0.149, "structure_is_from": "the Materials Project"}, {"formula": "AgAu2Zn", "space_group": "P4/mmm", "share_of_atoms": 0.222, "formation_energy_eV_per_atom": -0.162, "structure_is_by_analogy": true}, {"formula": "AgAu", "space_group": "P4/mmm", "share_of_atoms": 0.111, "formation_energy_eV_per_atom": -0.079, "structure_is_by_analogy": true}], "energy_above_that_mixture_meV_per_atom": 42}, "structure": {"cell": {"a": 7.721, "c": 2.92}, "sites": [["Ag", "1a", 0, 0, 0], ["Au", "3f", 0.3663, 0, 0], ["Au", "3g", 0.6866, 0, 0.5], ["Zn", "2d", "1/3", "2/3", 0.5]], "relaxed_in": "r²SCAN", "before_relaxation": {"source": "a calculated one from the Alexandria database", "space_group": "P-62m", "cell": {"a": 7.78, "c": 2.979}, "sites": [["Ag", "1a", 0, 0, 0], ["Au", "3f", 0.3688, 0, 0], ["Au", "3g", 0.6888, 0, 0.5], ["Zn", "2d", "1/3", "2/3", 0.5]]}}, "notes_on_the_results": {"notes": ["No lower state came from starting with parallel spins."]}, "run_times": {"relaxation_and_ground_state": ["The learned potential PET-MAD, first guess at the structure, which DFT may not use (9 atoms): 11 s on 4 vCPUs (AMD EPYC).", "r²SCAN single point, 5 runs (9 atoms): from 16 s (72 k-points, spin-polarised) to 65 s (833 k-points) on 4 vCPUs (Intel Xeon), summing to 3.2 min.", "r²SCAN relaxation (9 atoms, 325 k-points, 5 steps): 41 s on 4 vCPUs (Intel Xeon).", "r²SCAN relaxation (9 atoms, 833 k-points, 6 steps): 35 s on 16 vCPUs (Intel Xeon).", "r²SCAN single point with band energies (9 atoms, 350 k-points, bands at 156 k-points): 16 s on 16 vCPUs (Intel Xeon).", "r²SCAN single point with density of states (9 atoms, 160 k-points, 1,280-point k-mesh for the density of states): 45 s on 4 vCPUs (Intel Xeon).", "r²SCAN+SOC single point with density of states (9 atoms, 160 k-points, 1,280-point k-mesh for the density of states): 17 s on 16 vCPUs (AMD EPYC).", "Together these used 37 vCPU-minutes."]}}